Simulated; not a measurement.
{"title": "Selective deposition: H₂ [hydrogen] on what Mo(NMe₂)₄ [tetrakis(dimethylamido)molybdenum] leaves on hydroxylated monoclinic ZrO₂(-111), with 4.5 bridging OH per nm²", "notation": "A star marks what is bound to the surface. NMe₂ is dimethylamido. Where an atom is called the face's, it may be the fragment's.", "series": [{"series": "Selective deposition: H₂ [hydrogen] on what Mo(NMe₂)₄ [tetrakis(dimethylamido)molybdenum] leaves on each surface", "what_changes": "the surface"}, {"series": "Selective deposition: H₂ [hydrogen] on what each precursor leaves on hydroxylated monoclinic ZrO₂(-111), with 4.5 bridging OH per nm²", "what_changes": "the precursor"}, {"series": "Selective deposition: each co-reactant on what Mo(NMe₂)₄ [tetrakis(dimethylamido)molybdenum] leaves on hydroxylated monoclinic ZrO₂(-111), with 4.5 bridging OH per nm²", "what_changes": "the co-reactant"}], "method": {"slab": "The slab was cut from the bulk crystal, with 3 trilayers, of which the lowest is held. Water was split on it, at places that were sought with the learned potential PET-MAD and ranked in r²SCAN+rVV10. Its back has the same ending, which is held too. It carries the product of the fastest first reaction that was found, O–H* + Mo(NMe₂)₄ → O–Mo(NMe₂)₃* + HNMe₂. For this record DFT relaxed all but the 45 held atoms of the slab's 153 (MoZr₃₆C₆H₂₉N₃O₇₈), in a periodic cell of 11.97 by 12.18 Å at 114° (1.33 nm²) that is 30 Å high.", "dft": "Plane-wave PAW DFT, with a cutoff of 540 eV (around which the plane waves fade out), the Γ point alone, Gaussian smearing of 0.01 eV and a dipole correction. Each gas is one molecule in a box, at the same cutoff. Structures were converged on r²SCAN+rVV10's own forces, to 0.03 eV/Å unless a doubt says otherwise, by our optimiser, in which a learned potential only chooses the next point. Each energy is then a single point with a search for lower electronic states, magnetic ones included. The values in HSE06-D3(BJ), optB88-vdW, rev-vdW-DF2 and ωB97M-V are such single points on r²SCAN+rVV10's structures, and not those methods' own minima or saddles.", "search_for_poses": "The bound state is the lowest unreacted one that the searches for reactions met, so only places near the reacting sites were tried.", "search_for_reactions": "The sorts of reaction were chosen by rule, from the molecule's groups and the face's sites. Each was searched with the potential PET-MAD (PET-MAD-S 1.6, learned from r²SCAN without spin), with D3(BJ) added, from many docked starts at a few sites of each kind, by climbing from half-made bonds and by driving them. A second search with a learned potential proposed further paths. DFT followed the likeliest paths of the likeliest sorts, going by their tops and by how firmly their products are held. A product is its own path's, and a lower one may lie at another site. A saddle has a negative curvature in DFT, and was followed down on both sides. No barrier was searched for between the gas, the bound state and a path's own start. A lower path, or another reaction altogether, may exist.", "warnings": "The optimiser's points go through the program's interface for dynamics, which can warn of a trajectory's energy whenever the search jumps to an unrelated structure. A real change of electronic state at a given structure shows against its single point, and is then listed as a doubt.", "states": "All of these are r²SCAN+rVV10's, unless a key names another method. An atom's number is its place in the cell, and a bonded neighbour is any atom within about 1.3 times the sum of the covalent radii, which at a saddle can be a mere contact. Energies count from the surface before the step, with any arriving gas far away. An imaginary wavenumber is from DFT's curvature along a direction that the optimiser's model gave, so its size is a lower limit. A slab's gap and edges are those of the whole thin slab at its k-points, surface states and underside included, so they aren't the material's own. Where a molecule has no bound empty level, its LUMO is a state of its box. The dipole is the whole cell's, and is positive where its positive end is on top. Lists of vibrations hold the other atoms still, and so can give a smaller imaginary one. Positions are those of the molecule and the atoms that hold it, with the vacuum along +z."}, "known_errors": ["This method's transition states missed our check against measurements: r²SCAN+rVV10 put 18 of 19, mostly of small molecules on silicon and metals, lower against the gas than experiments do, and was off by 0.38 eV on average (76% of their mean size, or 3.7 decades in a rate at 250 °C), and rev-vdW-DF2 by 0.30 eV (59%). A second check judged r²SCAN+rVV10's mean errors by pass marks that we fixed beforehand. Its measurements are mostly of small molecules, and its desorptions mostly of weakly bound ones, near 200 K. The 55 free-energy barriers to desorption from metals were 22% off, mostly too high, which passes, but is no better than guessing one value for all (rev-vdW-DF2 was 30% off, mostly too low, and misses). Without Au and Ag r²SCAN+rVV10's error is 32%, which would miss. The 31 on bare oxides and graphite were 18% off, which passes (rev-vdW-DF2 was 29% off, and misses). The 20 prefactors of desorption were 1.5 decades off, mostly too high, which only just passes, but is no better than guessing one value for all. The 16 free-energy barriers to a first reaction on metals were 26% off, mostly too low, which misses (rev-vdW-DF2 was 26% off, mostly too low, and misses). The 14 free-energy barriers to a layer's decomposition on metals were 51% off, mostly too high, which misses, and is no better than guessing one value for all (rev-vdW-DF2 was 50% off, and misses). The worst was four times too high, in a perfect layer that left its fragments no free site, and 3 more layers gave no value. The 10 chances that a precursor reacts at a collision were 4.2 decades off, too high in 8, which misses, and is no better than guessing one value for all (rev-vdW-DF2 was 4.0 decades off, too high in 8, and misses). About half of those references are our estimates from the dose that saturates a face, whereas the calculation is for its best site. The 12 chances that H₂ or CH₄ reacts at a collision with a metal were 1.6 decades off, too high in 12, which passes (rev-vdW-DF2 was 1.0 decades off, too high in 10, and passes). The 43 full layers' densities were 27% off, which misses. On metals the outcome was right for 42 of 43 molecules that react on heating, and 18 of 27 that leave whole, which misses. Another 5 of its slowest cases hadn't ended. No rate was checked for a precursor of Mo, Ru or Hf, on a native oxide, or for any precursor on a layer.", "In r²SCAN+rVV10, 39 bound states moved by 0.02 eV on average (1% of the binding), and by 0.2 eV at most. The tops of 34 fastest reactions moved by 0.11 eV (11% of the barrier): four were lower by 0.1 to 0.5 eV, and three were higher, the worst by 0.8 and 1.2 eV. Once a slower reaction's top fell by 0.5 eV, which made it the fastest. Both searches share their potentials and their rules for sites, so they can miss the same path.", "Outside the rates, energies are electronic ones, extrapolated to no smearing, with no zero-point, thermal or entropy terms and no spin–orbit coupling. They hold for this slab and coverage, and the slab's size wasn't varied for this case.", "The face is one ideal slab, without steps, defects or impurities other than any that its description names, and it carries one such molecule in each cell.", "These are calculated steps on ideal slabs, and no forecast of whether or where a film grows, even where the methods agree. A rule that we built on such steps called 22 of 50 published cases of selective deposition rightly (44%), where always saying “no selectivity” gets 25."], "binding": {"value": {"quantity": "adsorption energy, which is negative where it binds. With its sign turned it's the barrier to desorption, if none lies in the way of adsorption", "eV": {"r²SCAN+rVV10": -0.23, "HSE06-D3(BJ)": -0.03, "optB88-vdW": -0.14, "rev-vdW-DF2": -0.17, "ωB97M-V": 0.02}, "agreement": "The slab's 5 methods with dispersion lie on both sides of zero, and span 0.25 eV, or 109% of r²SCAN+rVV10's value."}, "held_by": "2 bonds between its H and the face's Mo", "shortest_distances_Å": {"its H to the face's Mo": 1.74}, "its_most_stretched_bond": "H–H, by 27%", "states": {"the surface alone": {"bonded_neighbours_Å": {"Mo126": "N137 1.92, N146 1.98, N128 2.07, O111 1.93, O117 2.47, O114 2.52"}, "bader_charges_e": {"Mo126": 1.96}, "gap_eV": {"r²SCAN+rVV10": 1.38, "HSE06-D3(BJ)": 2.54}, "band_edges_from_the_vacuum_eV": {"r²SCAN+rVV10": {"highest_filled": -3.86, "lowest_empty": -2.47}, "HSE06-D3(BJ)": {"highest_filled": -4.62, "lowest_empty": -2.08}}, "dipole_e_Å": 0.37}, "the free molecule": {"bonded_neighbours_Å": {"H154": "H155 0.74", "H155": "H154 0.74"}, "bader_charges_e": {"H154": 0.0, "H155": 0.0}, "homo_lumo_gap_eV": {"r²SCAN+rVV10": 10.91, "HSE06-D3(BJ)": 11.49}}, "the bound molecule": {"bonded_neighbours_Å": {"Mo126": "H155 1.74, H154 1.81, O117 1.92, O111 2.30, N137 1.97, N146 1.98, N128 2.21", "H154": "H155 0.94, Mo126 1.81, Zr99 2.33", "H155": "H154 0.94, Mo126 1.74"}, "bader_charges_e": {"Mo126": 2.06, "H154": -0.16, "H155": -0.06, "sum over the atoms from the gas": -0.22}, "gap_eV": {"r²SCAN+rVV10": 1.86, "HSE06-D3(BJ)": 2.89}, "dipole_e_Å": 0.49}}, "vibrations": {"method": "r²SCAN+rVV10, harmonic, with imaginary wavenumbers written as negative", "moving_atoms": "H2", "zero_point_energy_less_the_reactants_eV": 0.17, "wavenumbers_per_cm": [2251, 1786, 1004, 905, 759, 533]}, "positions_Å": "Zr99 2.18 5.79 14.39; O111 0.21 5.19 15.02; O117 0.62 2.70 15.69; Mo126 0.83 4.12 16.96; N128 -1.29 3.51 17.11; N137 1.39 3.39 18.71; N146 0.67 5.92 17.80; H154 2.46 4.41 16.25; H155 2.50 3.66 16.81"}, "reactions": [{"sort": "transfer of its hydrogen to the fragment's NMe₂", "equation": "Mo(NMe₂)₃* + H₂ → MoH(NMe₂)₂* + HNMe₂, with further changes of bonds", "reacting_bonds": {"where_the_path's_search_began": "at the grafted Mo, with the molecule's hydrogen going straight to the NMe₂", "bonds_to_form": ["H155–N146", "Mo126–H154"], "bonds_to_break": ["H154–H155"], "bonds_free_to_break_or_stay": ["Zr102–N146", "Mo126–N146"]}, "outcome": "One saddle was found on the path.", "values": [{"quantity": "barrier, from the bound molecule to the highest saddle", "eV": {"r²SCAN+rVV10": 0.92, "HSE06-D3(BJ)": 0.66, "optB88-vdW": 0.98, "rev-vdW-DF2": 0.96, "ωB97M-V": 0.72}, "agreement": "The slab's 5 methods with dispersion span 0.32 eV, or 35% of r²SCAN+rVV10's value."}, {"quantity": "energy of the highest saddle, from the reactants apart", "eV": {"r²SCAN+rVV10": 0.69, "HSE06-D3(BJ)": 0.62, "optB88-vdW": 0.85, "rev-vdW-DF2": 0.79, "ωB97M-V": 0.74}, "agreement": "The slab's 5 methods with dispersion agree on the sign, and span 0.23 eV, or 33% of r²SCAN+rVV10's value."}, {"quantity": "reaction energy with all the products on the surface, from the reactants apart", "eV": {"r²SCAN+rVV10": 0.12, "HSE06-D3(BJ)": -0.07, "optB88-vdW": 0.25, "rev-vdW-DF2": 0.26, "ωB97M-V": 0.0}, "agreement": "The slab's 5 methods with dispersion disagree on the sign, and span 0.33 eV, or 275% of r²SCAN+rVV10's value."}, {"quantity": "reaction energy with the by-product in the gas, from the reactants apart", "eV": {"r²SCAN+rVV10": 0.82, "HSE06-D3(BJ)": 0.77, "optB88-vdW": 0.88, "rev-vdW-DF2": 0.73, "ωB97M-V": 0.88}, "agreement": "The slab's 5 methods with dispersion agree on the sign, and span 0.15 eV, or 18% of r²SCAN+rVV10's value."}, {"quantity": "desorption energy of the by-product, which includes the surface's relaxation afterwards, with no barrier searched for", "eV": {"r²SCAN+rVV10": 0.7, "HSE06-D3(BJ)": 0.85, "optB88-vdW": 0.63, "rev-vdW-DF2": 0.47, "ωB97M-V": 0.89}, "agreement": "The slab's 5 methods with dispersion agree on the sign, and span 0.42 eV, or 60% of r²SCAN+rVV10's value."}], "states": [{"state": "the path's start", "is": "a minimum", "energy_eV": 0.17, "lengths_Å": {"H155–N146": 2.39, "Mo126–H154": 1.82, "H154–H155": 0.84, "Zr102–N146": 2.49, "Mo126–N146": 2.02}, "other_bonds_since_the_reactants": "Mo126–H155 formed, and O117–Mo126 parted"}, {"state": "the saddle", "is": "a saddle", "energy_eV": 0.69, "lengths_Å": {"H155–N146": 1.38, "Mo126–H154": 1.83, "H154–H155": 0.94, "Zr102–N146": 2.47, "Mo126–N146": 2.39}, "angles_deg": {"H154–H155–N146": 167, "Zr102–N146–H155": 133, "Mo126–N146–H155": 50, "H155–H154–Mo126": 76, "N146–Mo126–H154": 65}, "imaginary_wavenumber_per_cm": 622, "bonded_neighbours_Å": {"Zr102": "O108 2.00, O81 2.05, O96 2.10, O114 2.19, O111 2.23, O88 2.31, N146 2.47", "Mo126": "H154 1.83, H155 1.84, N137 1.93, N128 2.10, N146 2.39, O111 1.93, O117 2.22", "N146": "C145 1.47, C147 1.48, Mo126 2.39, Zr102 2.47", "H154": "H155 0.94, Mo126 1.83", "H155": "H154 0.94, Mo126 1.84"}, "bader_charges_e": {"Zr102": 2.66, "Mo126": 1.91, "N146": -1.15, "H154": -0.24, "H155": 0.23}, "gap_eV": {"r²SCAN+rVV10": 1.69, "HSE06-D3(BJ)": 2.85}, "dipole_e_Å": 0.32}, {"state": "the path's end", "is": "a minimum", "energy_eV": 0.12, "lengths_Å": {"H155–N146": 1.03, "Mo126–H154": 1.73, "H154–H155": 1.73, "Zr102–N146": 2.47, "Mo126–N146": 3.3}, "bonded_neighbours_Å": {"Zr102": "O108 1.99, O81 2.07, O96 2.10, O114 2.15, O88 2.31, O111 2.37, N146 2.47", "Mo126": "H154 1.73, O111 1.85, O117 2.09, N137 1.93, N128 2.12", "N146": "H155 1.03, C145 1.47, C147 1.47, Zr102 2.47", "H154": "Mo126 1.73", "H155": "N146 1.03"}, "bader_charges_e": {"Zr102": 2.67, "Mo126": 1.89, "N146": -1.11, "H154": -0.4, "H155": 0.36}, "gap_eV": {"r²SCAN+rVV10": 1.29, "HSE06-D3(BJ)": 2.43}, "dipole_e_Å": 0.14, "other_bonds_since_the_reactants": "O114–Mo126 parted"}, {"state": "the surface after the step", "is": "a minimum", "lengths_Å": {"Mo126–H154": 1.78}, "bonded_neighbours_Å": {"Zr102": "O108 2.01, O81 2.02, O96 2.11, O114 2.19, O111 2.21, O88 2.30, H154 2.33", "Mo126": "H154 1.78, N137 1.93, N128 1.95, O111 1.97, O117 2.25, O114 2.52", "H154": "Mo126 1.78, Zr102 2.33"}, "bader_charges_e": {"Zr102": 2.64, "Mo126": 1.84, "H154": -0.47}, "gap_eV": {"r²SCAN+rVV10": 1.82, "HSE06-D3(BJ)": 2.98}, "band_edges_from_the_vacuum_eV": {"r²SCAN+rVV10": {"highest_filled": -4.35, "lowest_empty": -2.54}, "HSE06-D3(BJ)": {"highest_filled": -5.1, "lowest_empty": -2.12}}, "dipole_e_Å": 0.26, "other_bonds_since_the_reactants": "Zr102–H154 formed, and Zr103–N128 parted"}, {"state": "the leaving gas", "is": "a molecule of C₂H₇N", "lengths_Å": {"H155–N146": 1.01}, "bonded_neighbours_Å": {"N146": "H155 1.01, C147 1.45, C145 1.45", "H155": "N146 1.01"}, "bader_charges_e": {"N146": -1.03, "H155": 0.34}, "homo_lumo_gap_eV": {"r²SCAN+rVV10": 5.15, "HSE06-D3(BJ)": 5.6}}], "vibrations_at_its_top": {"method": "r²SCAN+rVV10, harmonic, with imaginary wavenumbers written as negative", "moving_atoms": "C2H8N", "zero_point_energy_less_the_reactants_eV": 0.16, "wavenumbers_per_cm": [3130, 3104, 3080, 3053, 2957, 2943, 2088, 1897, 1511, 1499, 1485, 1482, 1453, 1428, 1252, 1227, 1167, 1157, 1119, 1043, 1005, 894, 759, 492, 412, 322, 292, 246, 239, 193, 187, 102, -613]}, "positions_Å": {"the saddle": "O81 -1.08 6.59 12.51; O88 -3.20 7.39 13.81; O96 0.97 7.63 14.27; Zr102 -1.03 7.02 14.52; O108 -1.48 8.96 14.74; O111 0.39 5.39 15.09; O114 -2.18 5.27 15.14; O117 0.44 2.85 15.68; Mo126 -0.20 4.67 16.78; N128 -1.75 3.31 17.16; N137 1.31 4.34 17.94; C145 0.20 7.83 17.60; N146 -0.82 6.97 16.97; C147 -2.16 7.45 17.40; H148 1.19 7.42 17.41; H149 0.05 7.89 18.69; H150 0.15 8.84 17.19; H151 -2.95 6.92 16.86; H152 -2.23 8.52 17.20; H153 -2.32 7.29 18.48; H154 -0.99 5.15 18.37; H155 -0.90 5.96 17.91", "the surface after the step": "O81 -1.09 6.60 12.50; O88 -3.21 7.40 13.79; O96 0.97 7.60 14.34; Zr102 -1.05 7.00 14.48; O108 -1.48 8.94 14.79; O111 0.26 5.23 14.74; O114 -2.22 5.28 15.16; O117 0.39 2.81 15.68; Mo126 -0.22 4.77 16.60; N128 -1.56 4.39 17.97; N137 1.41 4.62 17.62; H154 -0.37 6.55 16.66"}}], "rates": {"about": "Rates are by transition-state theory, from each named method's energies on r²SCAN+rVV10's structures, with a value for each temperature. The spread is the range of the methods' logarithms. rev-vdW-DF2 and optB88-vdW are close kin, so their agreement shows little. Gases are ideal, with their translation, rigid rotation, symmetry number and spin. Calculated vibrations are r²SCAN+rVV10's harmonic ones, of the whole molecule and of the surface's light atoms that it engages. A small imaginary one counts as real, and any under 50 cm⁻¹ is raised to that. Every site is taken to cover 0.2 nm², to match the calculated one, to ignore its neighbours and to trap each molecule that strikes it while it's empty. Desorption follows from that by detailed balance. “At once” marks a constant over kT/h, about 10¹³ s⁻¹, where this theory fails and no spread is given. A reaction's rate is how fast an unreacted site is converted for good, if that were its only reaction. A product can fall back until its by-product leaves, or until a further step uses it up, which is assumed to take a second. Only the time that a site spends unreacted is counted, so a rate can exceed that step's. The rate includes the wait for a molecule, so it can't exceed the collisions, and methods that all reach that limit may still differ on the barrier. Tunnelling, other conformers and a weakly bound molecule's free gliding are left out, so the spread isn't the whole error. These are single steps on an ideal face, and not rates of growth.", "celsius": [150, 250, 350, 450], "gas_pressure_Pa": 10, "log10_collisions_with_a_site_per_second": [5.3, 5.2, 5.2, 5.1], "the_whole_molecule": {"vibrations": "calculated", "entropy_of_adsorption_J_per_mol_K_at_250_C_and_1_bar": -132, "desorption": {"log10_rate_constant_per_second": {"r²SCAN+rVV10": ["at once", "at once", "at once", "at once"], "rev-vdW-DF2": ["at once", "at once", "at once", "at once"], "optB88-vdW": ["at once", "at once", "at once", "at once"], "HSE06-D3(BJ)": ["at once", "at once", "at once", "at once"], "ωB97M-V": ["at once", "at once", "at once", "at once"]}}, "log10_share_of_sites_taken_if_it_did_not_react": {"r²SCAN+rVV10": [-9.1, -9.4, -9.6, -9.8], "rev-vdW-DF2": [-9.7, -9.9, -10.1, -10.2], "optB88-vdW": [-10.1, -10.3, -10.4, -10.4], "HSE06-D3(BJ)": [-11.4, -11.3, -11.2, -11.2], "ωB97M-V": [-11.9, -11.7, -11.6, -11.5], "spread": [2.8, 2.3, 2.0, 1.7]}}, "reactions": [{"equation": "Mo(NMe₂)₃* + H₂ → MoH(NMe₂)₂* + HNMe₂, with further changes of bonds", "vibrations": "calculated", "over_its_transition_state_from_the_bound_molecule": {"log10_prefactor_per_second_at_250_C": 13.1, "arrhenius_activation_energy_eV_at_250_C": {"r²SCAN+rVV10": 0.93, "rev-vdW-DF2": 0.97, "optB88-vdW": 0.99, "HSE06-D3(BJ)": 0.66, "ωB97M-V": 0.73}, "log10_rate_constant_per_second": {"r²SCAN+rVV10": [2.0, 4.2, 5.6, 6.6], "rev-vdW-DF2": [1.5, 3.7, 5.3, 6.3], "optB88-vdW": [1.3, 3.6, 5.1, 6.2], "HSE06-D3(BJ)": [5.2, 6.7, 7.7, 8.5], "ωB97M-V": [4.4, 6.1, 7.2, 8.0], "spread": [3.9, 3.1, 2.6, 2.3]}}, "log10_reverse_rate_constant_per_second": {"r²SCAN+rVV10": [6.6, 7.7, 8.5, 9.0], "rev-vdW-DF2": [7.1, 8.1, 8.8, 9.3], "optB88-vdW": [6.4, 7.5, 8.3, 8.9], "HSE06-D3(BJ)": [5.2, 6.6, 7.5, 8.2], "ωB97M-V": [4.6, 6.1, 7.1, 7.8], "spread": [2.5, 2.0, 1.7, 1.5]}, "desorption_of_its_by_product": {"log10_prefactor_per_second_at_250_C": 17.6, "arrhenius_activation_energy_eV_at_250_C": {"r²SCAN+rVV10": 0.57, "optB88-vdW": 0.5, "HSE06-D3(BJ)": 0.71, "ωB97M-V": 0.76}, "log10_rate_constant_per_second": {"r²SCAN+rVV10": [10.8, 12.1, 13.0, "at once"], "rev-vdW-DF2": ["at once", "at once", "at once", "at once"], "optB88-vdW": [11.6, 12.8, "at once", "at once"], "HSE06-D3(BJ)": [9.0, 10.7, 11.8, 12.5], "ωB97M-V": [8.5, 10.3, 11.4, 12.2]}}, "log10_chance_that_a_colliding_molecule_reacts_before_it_leaves": {"r²SCAN+rVV10": [-12.3, -10.5, -9.2, -8.3], "rev-vdW-DF2": [-13.4, -11.4, -10.0, -9.0], "optB88-vdW": [-14.1, -11.9, -10.4, -9.4], "HSE06-D3(BJ)": [-11.4, -9.8, -8.7, -7.8], "ωB97M-V": [-12.8, -10.9, -9.6, -8.6], "spread": [2.7, 2.1, 1.7, 1.6]}, "log10_rate_per_site_per_second": {"r²SCAN+rVV10": [-7.0, -5.2, -4.1, -3.2], "rev-vdW-DF2": [-8.2, -6.2, -4.8, -3.9], "optB88-vdW": [-8.8, -6.7, -5.3, -4.2], "HSE06-D3(BJ)": [-6.2, -4.6, -3.5, -2.7], "ωB97M-V": [-7.6, -5.7, -4.4, -3.5], "spread": [2.6, 2.1, 1.8, 1.5]}}]}, "run_times": ["r²SCAN+rVV10 relaxation, with the learned potential PET-MAD choosing the steps, 5 runs (145 to 155 atoms): 81 to 370 s each on 16 vCPUs (AMD EPYC, Intel Xeon).", "r²SCAN+rVV10 single point, with a search for lower electronic states, 8 runs (145 to 155 atoms): 205 to 2,093 s each on 16 vCPUs (AMD EPYC, Intel Xeon).", "r²SCAN+rVV10 relaxation of a molecule in the DFT code, with the learned potential PET-MAD choosing the steps, 2 runs (2 to 10 atoms): 13 to 41 s each on 8 vCPUs (AMD EPYC, Intel Xeon).", "r²SCAN+rVV10 single point of a molecule in the DFT code, with a search for lower electronic states, 2 runs (2 to 10 atoms): 18 to 35 s each on 8 vCPUs (AMD EPYC, Intel Xeon).", "search for the step's paths with the learned potential PET-MAD and D3(BJ) (155 atoms): 3,531 s on 16 vCPUs (Intel Xeon).", "first guesses at the step's saddles with the learned potential PET-MAD and D3(BJ) (155 atoms): 694 s on 16 vCPUs (AMD EPYC).", "searches for saddles and their ends with a learned potential, and not DFT, 3 runs (155 atoms): 11 to 215 s each on one shared H100.", "turning groups about their bonds, with no energies: 4 s on 4 vCPUs (Intel Xeon).", "checks of the proposed structures with the learned potential PET-MAD and D3(BJ) (155 atoms): 295 s on 8 vCPUs (Intel Xeon).", "r²SCAN+rVV10 search for saddles and their ends in the DFT code, with the learned potential PET-MAD choosing the steps (155 atoms): 1,688 s on 32 vCPUs (Intel Xeon).", "anneals by molecular dynamics, and relaxations with a learned potential, and not DFT (145 atoms): 79 s on one shared H100.", "rev-vdW-DF2 single point of a molecule in the DFT code, with a search for lower electronic states, 2 runs (2 to 10 atoms): 10 to 61 s each on 8 vCPUs (AMD EPYC, Intel Xeon).", "optB88-vdW single point of a molecule in the DFT code, with a search for lower electronic states, 2 runs (2 to 10 atoms): 10 to 60 s each on 8 vCPUs (AMD EPYC, Intel Xeon).", "HSE06-D3(BJ) single point of a molecule in the DFT code, with a search for lower electronic states, 2 runs (2 to 10 atoms): 9 to 78 s each on 8 vCPUs (AMD EPYC, Intel Xeon).", "ωB97M-V single point of a molecule in the DFT code, with a search for lower electronic states, 2 runs (2 to 10 atoms): 25 to 179 s each on 8 vCPUs (AMD EPYC, Intel Xeon).", "rev-vdW-DF2 single point, with a search for lower electronic states (153 atoms): 201 s on 16 vCPUs (AMD EPYC).", "optB88-vdW single point, with a search for lower electronic states (153 atoms): 202 s on 16 vCPUs (AMD EPYC).", "HSE06-D3(BJ) single point, with a search for lower electronic states (153 atoms): 2,091 s on 16 vCPUs (AMD EPYC).", "ωB97M-V single point, with a search for lower electronic states (153 atoms): 13,337 s on 16 vCPUs (Intel Xeon).", "rev-vdW-DF2 single points on 4 structures in the DFT code, with a search for lower electronic states (155 atoms): 461 s on 16 vCPUs (AMD EPYC).", "optB88-vdW single points on 4 structures in the DFT code, with a search for lower electronic states (155 atoms): 472 s on 16 vCPUs (AMD EPYC).", "HSE06-D3(BJ) single points on 4 structures in the DFT code, with a search for lower electronic states (155 atoms): 3,701 s on 16 vCPUs (AMD EPYC).", "ωB97M-V single points on 4 structures in the DFT code, with a search for lower electronic states (155 atoms): 11,654 s on 16 vCPUs (AMD EPYC).", "r²SCAN+rVV10 force constants by finite differences in the DFT code, 6 runs (145 to 155 atoms): 157 to 1,800 s each on 16 vCPUs (AMD EPYC, Intel Xeon).", "r²SCAN+rVV10 force constants by finite differences in the DFT code, 2 runs (2 to 10 atoms): 25 to 694 s each on 8 vCPUs (AMD EPYC, Intel Xeon)."]}